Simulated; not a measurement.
{"property": "hyperfine couplings of a paramagnetic defect, as ESR and ENDOR would see them", "host": "silicon", "formula": "Si", "defect": "Ga on a site of Si next to an interstitial Co", "symbol": "Ga_Si–Co_i", "charge": 0, "spin_S": "1", "method": "Every coupling is calculated by DFT, and not measured, in the plane-wave PAW program VASP 6.6.1 (a patched build), with the tensors as in Szász, Hornos, Marsman and Gali (Phys. Rev. B 88, 075202). Each is under its method's name: the screened hybrid HSE06; DD-PBE0, an unscreened hybrid with a share of 1/ε∞ = 0.089 of exact exchange (with ε∞ from HSE06 in our DFT code); the meta-GGA r²SCAN; or the GGA PBEsol. With less exact exchange a trapped carrier tends to spread further. The cell has 216 sites, on r²SCAN's lattice from our DFT code, with the Γ point alone, a cutoff of 400 eV and the PAW files Co_pv, Ga_GW and Si_GW. The starting structure and the spin came from an earlier search over sites, shapes and spins, in r²SCAN and HSE06 in our DFT code. HSE06 relaxed it at that spin, aiming at forces under 0.05 eV/Å. Each method was then made self-consistent at that one structure and spin, from HSE06's orbitals. To show the one k-point's error, which is probably smaller in the hybrids, PBEsol was also run on a 2×2×2 Monkhorst–Pack mesh. The contact term includes VASP's perturbative term for the core's polarisation at Co, which VASP finds with a GGA's potential in every method. It leaves out the frozen core's polarisation at Ga and Si. No quadrupole coupling is given for Ga, as the field gradient there depends too much on the PAW file or on spin–orbit coupling. No zero-field splitting is given, since this method can't give one for spins on heavier atoms or on separate anions. The calculation is scalar-relativistic, with no spin–orbit coupling, and so has no g shift and no orbital term. It has no vibrations either. Nuclear spins, moments and abundances are from EasySpin's table, after Stone (IAEA INDC(NDS)-0658 and 0650).", "lab_check": "For transition-metal guests' own nuclei, the method missed its check against 28 measured couplings: HSE06's median error in a coupling's size was 39%, with 8 within 30%. DD-PBE0's was 39%, r²SCAN's 51% and PBEsol's 48%. Even the 16 d³ and d⁵ ions of V to Fe, which have little orbital moment, were all too small in size in HSE06, by 30 to 57%. The 5 d⁷ and d⁸ ions of Co, Ni and Cu, whose orbital term is left out, were all too large, by 15 to 216%. For nuclei other than transition-metal guests' own, the method passed its check against 73 measured couplings of 45 centres: HSE06's median error in a coupling's size was 7%, with 65 within 30%. DD-PBE0's was 7%, r²SCAN's 10% and PBEsol's 19%. HSE06's median error in 16 measured quadrupole couplings' sizes was 8%, and 58 of 71 centres had the point group of their source's model. Signs weren't checked, and many of the measured values were read from abstracts or from others' tables. Another 8 measured centres have no finished calculation.", "known_error": "In tests in HSE06 on a few centres, the largest coupling of the atom with the most spin changed by up to 7% in a cell twice as large (5 centres, in SiC, AlN, Si₃N₄ and HfO₂), by up to 3% with a higher cutoff and finer grids (9 centres), and by under 1% when relaxed further (10). In the first two of those tests, weaker couplings changed by up to 11% and 6%. All of those were at the Γ point. For five more centres in smaller cells of InGaZnO₄, In₂O₃ and ZnO, three of them at a mean-value point, the higher cutoff and finer grids changed none by over 4%. In narrower gaps the spin reaches further, and the errors are larger: for Se⁺ in Si, in PBEsol, 512 sites on a mesh changed the nearest Si's coupling by about 20%, and a weaker one by over a factor of two. Each PAW file was tested on a few small radicals or free ions, against all-electron X2C in PySCF in the same functional, with the coupling's operator by our own code. Each isotope below has VASP's error in a for the worst test with s-like spin, and for the worst with pure p or d spin, whose a comes from polarisation alone, where there was such a test. Those errors are percentages of the all-electron HSE06 value, and a positive one lies on the side away from zero. With p or d spin, much of r²SCAN's and PBEsol's difference from HSE06 in a is this error in the core's treatment, so b and the atoms' spins compare the functionals more fairly. The field gradients weren't tested in that way. Quadrupole couplings of B, Zn, Ga, Ge and In may be somewhat off. Searching 61 defects again, with three times the random moves, found a lower state at 7 of their 183 stable charges (4%).", "definitions": "Couplings are for H = S·A·I, with the state's whole spin S, and include the sign of the isotope's magnetic moment. The isotropic part a is the contact term. The axial part b is half of the dipolar principal value of largest size, so an axial tensor has a + 2b along its axis and a − b across it. At g = 2, 28.0 MHz splits a line by 1 mT. Vzz is the electric field gradient's principal value of largest size, and η is |Vxx − Vyy|/|Vzz|. In the methods other than HSE06, b and Vzz are from the principal values whose axes lie nearest to HSE06's. An atom's spin is the net spin, in electrons, of all the space that is nearer to it than to any other atom, so a vacancy's is shared among its neighbours. The parts by angular momentum are those within its PAW sphere, which misses much of a diffuse orbital and can take in some of a neighbour's. Places are in Å from the defect's middle. They and the axes are in the Cartesian frame of the primitive cell below. A small v is a vacancy.", "notes": ["Spin lies in the d shell of Co. Except in high-spin d⁵ and octahedral d³, the missing orbital term can change its couplings by up to a factor of three, or even their sign."], "structure_in_HSE06": {"in_words": "One Co lies between the sites, with 1 Ga at 2.43 Å and 9 Si at 2.45 to 2.76 Å. One Ga lies on a 4-fold site of Si, with 4 Si at 2.35 to 2.45 Å and 1 Co at 2.43 Å. Those two atoms are 2.43 Å apart.", "atoms_as_element_x_y_z_spin": ["Co -0.70 0.70 0.70 1.81", "Ga 0.70 -0.70 -0.70 0.05", "Si 2.06 -2.06 -2.06 0.00", "Si 2.02 0.76 0.76 0.00", "Si -0.76 -2.01 0.76 0.00", "Si -0.76 0.76 -2.02 0.00", "Si -2.13 -0.69 2.13 0.02", "Si -2.13 2.13 -0.69 0.02", "Si 0.69 2.13 2.13 0.02", "Si -3.45 0.73 0.73 -0.01", "Si -0.73 0.73 3.46 -0.01", "Si -0.72 3.46 0.72 -0.01"]}, "spin_on_all_atoms_by_element": {"HSE06": {"Co": 1.81, "Ga": 0.05, "Si": 0.14}, "DD-PBE0": {"Co": 1.59, "Ga": 0.07, "Si": 0.33}, "r²SCAN": {"Co": 1.64, "Ga": 0.07, "Si": 0.29}, "PBEsol": {"Co": 1.31, "Ga": 0.1, "Si": 0.59}, "PBEsol on the mesh": {"Co": 1.35, "Ga": 0.09, "Si": 0.56}}, "isotopes": {"⁵⁹Co": {"I": "7/2", "γ/2π_MHz/T": 10.077, "Q_barn": 0.42, "natural_abundance_percent": 100.0, "tests_on_radicals": {"with pure d spin": {"all_electron_a_in_HSE06_MHz": -307, "VASP's_error_percent": {"HSE06": 6, "r²SCAN": 34, "PBEsol": 7}}}}, "⁶⁹Ga": {"I": "3/2", "γ/2π_MHz/T": 10.248, "Q_barn": 0.171, "natural_abundance_percent": 60.108, "tests_on_radicals": {"with s-like spin": {"all_electron_a_in_HSE06_MHz": 1783, "VASP's_error_percent": {"HSE06": 1, "r²SCAN": -4, "PBEsol": 1}}, "with pure p spin": {"all_electron_a_in_HSE06_MHz": -310, "VASP's_error_percent": {"HSE06": 6, "r²SCAN": 39, "PBEsol": 2}}, "VASP's_error_in_b_in_HSE06_percent": 3}}, "²⁹Si": {"I": "1/2", "γ/2π_MHz/T": -8.465, "natural_abundance_percent": 4.6832, "tests_on_radicals": {"with s-like spin": {"all_electron_a_in_HSE06_MHz": -416, "VASP's_error_percent": {"HSE06": 1, "r²SCAN": -5, "PBEsol": 2}}, "with pure p spin": {"all_electron_a_in_HSE06_MHz": -145, "VASP's_error_percent": {"HSE06": 3, "r²SCAN": -15, "PBEsol": 8}}, "VASP's_error_in_b_in_HSE06_percent": -1}}}, "about_the_shells": "No symmetry was imposed on the runs. The approximate point group has those of the crystal's operations that keep the nearby atoms within 0.07 Å (0.2 Å in a flexible network, if its bonds match), and the main spins and their couplings within 15%, in HSE06 or on a mesh if one was run. Spins and tensors are averaged over it, since the supercell and its k-point often have less symmetry than the defect. Where they split like nuclei by more than that, the group found is too low. A shell is the nuclei of one element that lie about as far from the defect's middle and whose principal values match within about 5% of the largest, by symmetry or by chance. Its values are their mean, and its place, neighbours and axis are those of one of them. Only the defect's own atoms, those with the most spin and the most strongly coupled are given, and none that lies nearly as close to the defect's image in the next cell. The values are for one frozen structure, whose spin can be gathered on fewer atoms than ESR finds. A real centre that hops or tunnels between like distortions shows their average, and one on another of the host's sites may differ.", "approximate_point_group": "C3v", "shells": [{"nucleus": "⁵⁹Co", "count": 1, "role": "the defect's own and the one with the most spin in HSE06", "place_Å": "-0.70 0.70 0.70", "neighbours": "1 Ga at 2.43 Å and 9 Si at 2.45 to 2.76 Å", "spin_on_each_atom": {"HSE06": 1.807, "DD-PBE0": 1.594, "r²SCAN": 1.639, "PBEsol": 1.311, "PBEsol on the mesh": 1.355}, "spin_in_its_sphere_in_HSE06": {"s": 0.008, "p": 0.008, "d": 1.799}, "isotropic_a_MHz": {"HSE06": -128, "DD-PBE0": -114, "r²SCAN": -97.9, "PBEsol": -95.5, "PBEsol on the mesh": -94.0}, "core's_part_of_a_in_HSE06_MHz": -229, "axial_b_MHz": {"HSE06": 8.59, "DD-PBE0": 11.5, "r²SCAN": 8.1, "PBEsol": 14.6, "PBEsol on the mesh": 15.1}, "principal_values_in_HSE06_MHz": [-137, -137, -111], "axis_of_b_in_HSE06": "0.58 -0.58 -0.58", "quadrupole_coupling_eQVzz/h_MHz": {"HSE06": 7.54, "DD-PBE0": 13.6, "r²SCAN": 6.54, "PBEsol": 19.0, "PBEsol on the mesh": 19.5}, "η_in_HSE06": 0.0}, {"nucleus": "⁶⁹Ga", "count": 1, "role": "the defect's own", "place_Å": "0.70 -0.70 -0.70", "from_the_nearest_atom_with_the_most_spin_Å": 2.43, "neighbours": "4 Si at 2.35 to 2.45 Å and 1 Co at 2.43 Å", "spin_on_each_atom": {"HSE06": 0.047, "DD-PBE0": 0.072, "r²SCAN": 0.072, "PBEsol": 0.1, "PBEsol on the mesh": 0.091}, "spin_in_its_sphere_in_HSE06": {"s": 0.001, "p": 0.043, "d": -0.005}, "isotropic_a_MHz": {"PBEsol": -8.76, "PBEsol on the mesh": -6.51}, "axial_b_MHz": {"HSE06": -4.58, "DD-PBE0": -7.14, "r²SCAN": -7.28, "PBEsol": -9.85, "PBEsol on the mesh": -8.92}, "principal_values_in_HSE06_MHz": [6.91, 6.91, -6.84], "axis_of_b_in_HSE06": "0.58 -0.58 -0.58"}, {"nucleus": "²⁹Si", "count": 3, "place_Å": "2.02 0.76 0.76", "from_the_nearest_atom_with_the_most_spin_Å": 2.72, "neighbours": "3 Si at 2.35 to 2.36 Å, 1 Ga at 2.45 Å and 1 Co at 2.72 Å", "spin_on_each_atom": {"HSE06": -0.001, "DD-PBE0": 0.016, "r²SCAN": 0.01, "PBEsol": 0.038, "PBEsol on the mesh": 0.033}, "spin_in_its_sphere_in_HSE06": {"s": 0.003, "p": -0.003, "d": 0.002}, "isotropic_a_MHz": {"HSE06": -14.0, "DD-PBE0": -17.7, "r²SCAN": -16.5, "PBEsol": -18.3, "PBEsol on the mesh": -20.2}, "axial_b_MHz": {"HSE06": -0.6, "DD-PBE0": -1.64, "r²SCAN": -1.41, "PBEsol": -2.96, "PBEsol on the mesh": -2.53}, "principal_values_in_HSE06_MHz": [-15.2, -13.6, -13.2], "axis_of_b_in_HSE06": "0.90 0.31 0.31"}, {"nucleus": "²⁹Si", "count": 3, "place_Å": "-3.45 0.73 0.73", "from_the_nearest_atom_with_the_most_spin_Å": 2.75, "neighbours": "4 Si at 2.36 to 2.39 Å and 1 Co at 2.75 Å", "spin_on_each_atom": {"HSE06": -0.008, "DD-PBE0": -0.001, "r²SCAN": -0.006, "PBEsol": 0.005, "PBEsol on the mesh": 0.006}, "spin_in_its_sphere_in_HSE06": {"s": 0.002, "p": -0.006, "d": 0.002}, "isotropic_a_MHz": {"HSE06": -9.18, "DD-PBE0": -10.1, "r²SCAN": -9.09, "PBEsol": -9.02, "PBEsol on the mesh": -10.7}, "axial_b_MHz": {"HSE06": -0.63, "DD-PBE0": -1.04, "r²SCAN": -0.95, "PBEsol": -1.3, "PBEsol on the mesh": -1.26}, "principal_values_in_HSE06_MHz": [-10.4, -9.13, -7.97]}, {"nucleus": "²⁹Si", "count": 3, "place_Å": "-2.13 -0.69 2.13", "from_the_nearest_atom_with_the_most_spin_Å": 2.45, "neighbours": "4 Si at 2.34 to 2.39 Å and 1 Co at 2.45 Å", "spin_on_each_atom": {"HSE06": 0.021, "DD-PBE0": 0.026, "r²SCAN": 0.03, "PBEsol": 0.026, "PBEsol on the mesh": 0.026}, "spin_in_its_sphere_in_HSE06": {"s": 0.002, "p": 0.015, "d": -0.003}, "isotropic_a_MHz": {"HSE06": -6.09, "DD-PBE0": -4.43, "r²SCAN": -9.93, "PBEsol": -2.52, "PBEsol on the mesh": -2.96}, "axial_b_MHz": {"HSE06": 0.71, "DD-PBE0": 1.09, "r²SCAN": 1.23, "PBEsol": 1.23, "PBEsol on the mesh": 1.19}, "principal_values_in_HSE06_MHz": [-7.2, -6.41, -4.68], "axis_of_b_in_HSE06": "0.59 0.55 -0.59"}, {"nucleus": "²⁹Si", "count": 6, "place_Å": "3.35 -0.62 2.10", "from_the_nearest_atom_with_the_most_spin_Å": 4.49, "neighbours": "4 Si at 2.35 to 2.36 Å", "spin_on_each_atom": {"HSE06": 0.006, "DD-PBE0": 0.011, "r²SCAN": 0.01, "PBEsol": 0.016, "PBEsol on the mesh": 0.015}, "spin_in_its_sphere_in_HSE06": {"s": 0.001, "p": 0.002}, "isotropic_a_MHz": {"HSE06": -4.71, "DD-PBE0": -5.31, "r²SCAN": -5.65, "PBEsol": -5.17, "PBEsol on the mesh": -6.68}, "axial_b_MHz": {"HSE06": -0.46, "DD-PBE0": -0.75, "r²SCAN": -0.7, "PBEsol": -1.12, "PBEsol on the mesh": -0.95}, "principal_values_in_HSE06_MHz": [-5.64, -4.35, -4.15], "axis_of_b_in_HSE06": "0.65 -0.57 0.51"}, {"nucleus": "²⁹Si", "count": 3, "place_Å": "-4.81 2.10 2.09", "from_the_nearest_atom_with_the_most_spin_Å": 4.55, "neighbours": "4 Si at 2.35 to 2.36 Å", "spin_on_each_atom": {"HSE06": 0.006, "DD-PBE0": 0.008, "r²SCAN": 0.008, "PBEsol": 0.008, "PBEsol on the mesh": 0.009}, "spin_in_its_sphere_in_HSE06": {"s": 0.001, "p": 0.002}, "isotropic_a_MHz": {"HSE06": -3.96, "DD-PBE0": -3.73, "r²SCAN": -4.23, "PBEsol": -2.48, "PBEsol on the mesh": -3.87}, "axial_b_MHz": {"HSE06": -0.48, "DD-PBE0": -0.63, "r²SCAN": -0.61, "PBEsol": -0.68, "PBEsol on the mesh": -0.64}, "principal_values_in_HSE06_MHz": [-4.92, -3.55, -3.4], "axis_of_b_in_HSE06": "0.65 -0.54 -0.54"}, {"nucleus": "²⁹Si", "count": 3, "place_Å": "-4.81 -0.64 -0.64", "from_the_nearest_atom_with_the_most_spin_Å": 4.52, "neighbours": "4 Si at 2.35 to 2.36 Å", "spin_on_each_atom": {"HSE06": 0.005, "DD-PBE0": 0.007, "r²SCAN": 0.007, "PBEsol": 0.008, "PBEsol on the mesh": 0.008}, "spin_in_its_sphere_in_HSE06": {"s": 0.001, "p": 0.002}, "isotropic_a_MHz": {"HSE06": -3.87, "DD-PBE0": -4.06, "r²SCAN": -4.37, "PBEsol": -3.68, "PBEsol on the mesh": -4.42}, "axial_b_MHz": {"HSE06": -0.45, "DD-PBE0": -0.6, "r²SCAN": -0.58, "PBEsol": -0.64, "PBEsol on the mesh": -0.64}, "principal_values_in_HSE06_MHz": [-4.77, -3.49, -3.36], "axis_of_b_in_HSE06": "0.66 0.53 0.53"}], "agreement_between_methods": {"about": "Each is against HSE06. The overlap is 1 − Σ|s − s′|/Σ(|s| + |s′|) over all atoms, and is 1 where their spins are the same. The counts and the mean are over the shells above that have a principal value of 5 MHz or more in HSE06, and the mean is of the changes' sizes, in the principal value whose axis lies nearest to that of HSE06's largest.", "DD-PBE0": {"overlap_of_the_atoms'_spins": 0.89, "shells_with_the_same_sign_of_a": "5 of 6", "same_strongest_shell": true, "mean_change_in_the_largest_principal_value_percent": 28}, "r²SCAN": {"overlap_of_the_atoms'_spins": 0.92, "shells_with_the_same_sign_of_a": "6 of 6", "same_strongest_shell": true, "mean_change_in_the_largest_principal_value_percent": 29}, "PBEsol": {"overlap_of_the_atoms'_spins": 0.76, "shells_with_the_same_sign_of_a": "5 of 6", "same_strongest_shell": true, "mean_change_in_the_largest_principal_value_percent": 42}}, "host_crystal": {"space_group": "Fd-3m", "primitive_cell_Å": ["0.0000 2.7221 -2.7221", "-2.7221 -2.7221 0.0000", "0.0000 2.7221 2.7221"], "supercell_matrix": [[-3, -6, -3], [-3, 0, 3], [-3, 0, -3]], "nearest_image_Å": 16.3}, "run_times": ["a rough start in PBEsol or PBEsol+U, an HSE06 relaxation, and the couplings in HSE06 and then in the three other methods, and in PBEsol on a mesh, in VASP (217 atoms): 8,495 s on 32 vCPUs (AMD EPYC)."]}